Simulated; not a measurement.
{"formula": "Hf3Co5B2", "space_group": "P4/mbm", "property": "relaxed structure and formation energy", "method": {"name": "r²SCAN", "program": "dft", "known_error": "On magnetic metals in our tests, it missed measured formation enthalpies by 0.08 eV per atom and volumes by 2% on average. Its competing phases and elements may have used any of our builds. Put on one zero, their energies agreed within 0.13 meV per atom in nine of ten, but about one magnetic run in fifty ended in another state."}, "notes": ["A learned potential took the relaxation's first steps, and DFT finished it. No distortion of lower symmetry was looked for, except any that an order of spins or orbitals brings, so the crystal may be unstable against one.", "The values with spin–orbit coupling rest on a further run, with no atom moved and the spins started along c. All the others leave it out.", "The hull is built from a list of measured and predicted phases of these elements, in the same method. Most of those were relaxed by a learned potential and then loosely by DFT, which in a few left the potential's cell as it was.", "In our tests the cohesive energies of 22 transition metals missed by 0.4 eV per atom on average, and a compound carries its elements' errors in proportion.", "The states at the Fermi level are averaged over about 0.1 eV.", "A label such as Hf1 counts that element's sites, in the structure's order.", "The formation energy is relative to hcp Hf, ferromagnetic fcc Co (lower in r²SCAN than its usual form) and α-rhombohedral B.", "Our list of phases has no other structure of this formula, so none was compared.", "r²SCAN puts the magnetic metals Cr, Fe and Co too low in energy beside many of their compounds, so one that has been made can seem unstable, most of all where that element is among its competing phases. In our tests, the formation energies of CoSb, Co₂P, Zr₂Co, HfCo₂, FeGe, FeSi and Cr₃Si lay about 0.1 to 0.2 eV per atom above measured ones, but those of Pt's alloys with Cr or Fe (CrPt₃, FePt, FePt₃ and Fe₃Pt) lay about as far below.", "r²SCAN can give a metal moments that are too large, or that the real one lacks, and can choose the wrong order."], "caution": "Some of these results are doubtful; see the notes after them.", "values": {"formation_energy_eV_per_atom": -0.483, "energy_above_hull_meV_per_atom": 24, "cohesive_energy_eV_per_atom": 5.99, "band_gap_eV": 0.0, "states_at_fermi_level_per_eV_per_atom": 0.28, "unenhanced_sommerfeld_coefficient_mJ_per_K2_per_mol_of_atoms": 0.66, "density_g_per_cm3": 11.6, "volume_Å3_per_atom": 12.19, "magnetic_order": "antiferromagnetic", "kind_of_order_is_decided_in_this_method": false, "net_moment_μB_per_formula_unit": 0.0, "formation_energy_with_spin_orbit_eV_per_atom": -0.488, "band_gap_with_spin_orbit_eV": 0.0, "states_at_fermi_level_with_spin_orbit_per_eV_per_atom": 0.29, "dimensions_of_bonding": 3, "is_polar": false, "nearest_neighbours_Å": {"Co–B": 2.11, "Hf–B": 2.62, "Hf–Co": 2.63}, "neighbours": {"Hf1": "8 Co at 2.63 Å and 6 Hf (2 at 3.10 and 4 at 3.27 Å)", "Hf2": "3 B (1 at 2.62 and 2 at 2.63 Å), 10 Co (2 at 2.69 and 8 at 2.79 Å) and 4 Hf (2 at 3.10 and 2 at 3.27 Å)", "Co1": "4 B at 2.12 Å, 4 Co at 2.48 Å and 4 Hf at 2.69 Å", "Co2": "2 B at 2.11 Å (94° apart), 2 Co at 2.48 and 2.53 Å and 6 Hf (2 at 2.63 and 4 at 2.79 Å)", "B": "6 Co (4 at 2.11 and 2 at 2.12 Å) and 3 Hf (1 at 2.62 and 2 at 2.63 Å) [BCo₆Hf₃ tricapped trigonal prism]"}, "lowest_mixture_of_other_formulas": [{"formula": "Hf6Co23", "space_group": "Fm-3m", "share_of_atoms": 0.512, "formation_energy_eV_per_atom": -0.211, "structure_is_from": "the Materials Project"}, {"formula": "HfB2", "space_group": "P6/mmm", "share_of_atoms": 0.3, "formation_energy_eV_per_atom": -1.07, "structure_is_from": "the Materials Project"}, {"formula": "HfCo", "space_group": "Pm-3m", "share_of_atoms": 0.188, "formation_energy_eV_per_atom": -0.412, "structure_is_from": "the Materials Project"}], "energy_above_that_mixture_meV_per_atom": 24}, "structure": {"cell": {"a": 8.866, "c": 3.103}, "sites": [["Hf", "2a", 0, 0, 0], ["Hf", "4g", 0.1751, 0.6751, 0], ["Co", "2c", 0, 0.5, 0.5], ["Co", "8j", 0.0687, 0.2293, 0.5], ["B", "4g", 0.3844, 0.8844, 0]], "relaxed_in": "r²SCAN", "before_relaxation": {"source": "a calculated one from the Alexandria database", "space_group": "P4/mbm", "cell": {"a": 8.747, "c": 3.186}, "sites": [["Hf", "2a", 0, 0, 0], ["Hf", "4g", 0.1747, 0.6747, 0], ["Co", "2c", 0, 0.5, 0.5], ["Co", "8j", 0.0705, 0.2282, 0.5], ["B", "4g", 0.3821, 0.8821, 0]]}}, "notes_on_the_results": {"notes": ["The relaxed crystal is itself among the listed phases, one built by analogy with a form of Ti₃Co₅B₂.", "The magnetic order is undecided, since the lowest states are too close to rank with confidence.", "In its magnetic order, a distortion strains the crystal by up to 1.1% and shifts atoms by up to 0.02 Å, which is averaged out in the structure that is given.", "Its electrons could fill whole bands, but these overlap the next by at least 1.35 eV."]}, "run_times": {"relaxation_and_ground_state": ["The learned potential PET-OMat, first guess at the structure, which DFT may not use (20 atoms): 11 s on 4 vCPUs (AMD EPYC).", "r²SCAN single point, 2 runs (20 atoms): 33 s (224 k-points, light settings) and 34 s (63 k-points, spin-polarised) on 4 vCPUs (Intel Xeon).", "r²SCAN single point, 20 runs (spin-polarised): from 13 s (20 atoms, 224 k-points, light settings) to 1.7 min (40 atoms, 128 k-points, light settings) on 16 vCPUs, summing to 17 min.", "r²SCAN relaxation, 6 runs: from 11 s (20 atoms, 144 k-points, 6 steps) to 2.4 min (40 atoms, 176 k-points, spin-polarised, 5 steps) on 16 vCPUs (AMD EPYC), summing to 6.9 min.", "r²SCAN relaxation (40 atoms, 72 k-points, spin-polarised, 7 steps): 9.7 min on 16 vCPUs (AMD EPYC).", "r²SCAN single point with band energies (40 atoms, 176 k-points, bands at 100 k-points, spin-polarised): 2.8 min on 16 vCPUs (AMD EPYC).", "r²SCAN single point with density of states (40 atoms, 48 k-points, 384-point k-mesh for the density of states, spin-polarised): 70 s on 16 vCPUs (AMD EPYC).", "r²SCAN+SOC single point with density of states (40 atoms, 48 k-points, 384-point k-mesh for the density of states): 5.3 min on 16 vCPUs (AMD EPYC).", "Together these used 12 vCPU-hours."]}}